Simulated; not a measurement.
{"formula": "BaCaGa4O8", "space_group": "Imm2", "property": "pair of antisites", "of": {"defect": "Ba and Ca on each other's sites", "charge": 0}, "method": {"name": "r²SCAN supercell, relaxed in a fixed cell", "program": "dft", "known_error": "It wasn't checked against measurement; in our tests larger cells changed it by up to 0.52 eV, and may change it by more where the two atoms aren't neighbours or leave their sites."}, "notes": ["Two nearby atoms of unlike elements, from among Ba, Ca and Ga, were exchanged in a supercell of 84 atoms that repeats every 10.3 Å, and all atoms were relaxed in the fixed cell.", "Only the neutral defect was calculated, though in a crystal with a gap a charged one may cost less.", "The remaining notes are on the crystal's structure and ground state.", "The gap in r²SCAN is typically 20 to 30% too narrow, by our tests."], "structure": {"cell": {"a": 8.235, "b": 9.185, "c": 5.159}, "sites": [["Ba", "2a", 0, 0, 0], ["Ca", "2b", 0, 0.5, 0.4207], ["Ga", "8e", 0.2084, 0.3325, 0.9495], ["O", "4c", 0.1925, 0, 0.5633], ["O", "4d", 0, 0.3262, 0.0786], ["O", "8e", 0.2047, 0.3345, 0.5918]], "relaxed_in": "r²SCAN", "starting_structure": "a measured one from the Crystallography Open Database"}, "values": {"energy_to_exchange_two_nearby_atoms_eV": 1.25}, "ground_state": {"method": "r²SCAN", "program": "dft", "energy_above_hull_meV_per_atom": 0, "magnetic_order": "none"}, "notes_on_the_results": {"notes": ["The cheapest pair is Ba–Ca (4.14 Å), whose exchange takes 1.25 eV.", "The mean distance to the atoms that were nearest to each site goes from 2.90 to 2.83 Å with Ca on Ba's site (8 O, which end at 2.40 to 3.68 Å) and from 2.42 to 2.69 Å with Ba on Ca's site (6 O). Those atoms are each site's nearest before the swap, and needn't be so afterwards. The distances that shorten by 0.4 Å or more, to under 3.6 Å, are 1 Ca–O from 3.13 to 2.71 Å, 2 Ba–O from 3.75 to 3.33 Å, 2 Ca–O from 3.75 to 3.23 Å, 4 Ga–O from 3.64 to 3.05 Å and 1 O–O from 3.19 to 2.78 Å. In all, 4 O move by 0.6 to 0.7 Å.", "The crystal's gap in r²SCAN is 3.84 eV, and the swap leaves no level deep in it, and no free electrons or holes. Its filled levels lie up to about 0.1 eV above the valence band.", "A learned potential (PET-OMat) gave DFT its first guesses, and found no other low minimum by pushing the atoms around this pair, leaving aside any in which it goes back. Also relaxed: Ba–Ga (3.51 Å), 5.39 eV higher. Further pairs were relaxed only with that potential, which puts Ca–Ga (3.57 Å), Ca–Ga (3.35 Å), Ba–Ga (3.68 Å) and Ba–Ga (4.02 Å) higher, though it can misrank them."]}, "run_times": {"this_property": ["The learned potential PET-OMat, relaxations of a supercell with an antisite pair (84 atoms, 6 defect positions): 2.0 min on 16 vCPUs (AMD EPYC).", "r²SCAN relaxation in a fixed cell, 3 runs (84 atoms, 6 k-points): from 28 s (5 steps) to 75 s (15 steps) on 16 vCPUs (AMD EPYC), summing to 2.3 min.", "r²SCAN single point, 5 runs (84 atoms): from 33 s (6 k-points, spin-polarised) to 50 s (16 k-points) on 16 vCPUs (AMD EPYC), summing to 3.3 min.", "r²SCAN single point, 2 runs (14 atoms): 11 s (36 k-points) and 19 s (96 k-points) on 4 vCPUs (AMD EPYC).", "Together these used 2.1 vCPU-hours.", "Its runs, timed or not, include those on the perfect crystal."]}}